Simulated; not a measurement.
{"formula": "Na2MgSi5O12", "space_group": "P2/c", "property": "refractive index and optical absorption", "method": {"name": "r²SCAN by independent particles, moved to HSE06's gap, without excitons, local fields, phonons or spin–orbit coupling", "program": "dft", "known_error": "In our tests on 54 crystals with direct gaps over 1.2 eV, it missed the refractive index measured below the gap by 3% on average, while Abbe numbers were about a quarter too high, and absorption near the edge was often only half the measured."}, "notes": ["The onsets share the error of HSE06's gap. In our tests on 19 crystals other than halides to which it gave over 6 eV, HSE06 missed the measured gap, mostly an edge of absorption, by 0.65 eV on average, and was usually too narrow.", "The remaining notes are on the crystal's structure and ground state.", "The gap in r²SCAN is typically 20 to 30% too narrow, by our tests."], "values": {"refractive_index_at_long_wavelengths": 1.62, "electronic_permittivity": 2.63, "refractive_index_at_589_nm": 1.63, "refractive_index_at_589_nm_by_polarisation": {"at 29° from a": 1.63, "along b": 1.63, "at 14° from c": 1.64}, "birefringence_at_long_wavelengths": 0.01, "birefringence_at_589_nm": 0.01, "abbe_number": 85, "onset_of_direct_absorption_at_1_per_μm_eV": 7.19, "onset_above_band_gap_eV": 0.18, "onset_of_direct_absorption_at_10_per_μm_eV": 8.61, "direct_absorption_at_589_nm_per_μm": 0, "efficiency_of_an_ideal_solar_cell_0.5_μm_thick_by_direct_absorption_percent": 0.0}, "structure": {"cell": {"a": 5.272, "b": 8.629, "c": 9.236, "beta": 104.62}, "sites": [["Na", "2e", 0, 0.052, 0.25], ["Na", "2f", 0.5, 0.4571, 0.25], ["Mg", "2e", 0, 0.6553, 0.25], ["Si", "2f", 0.5, 0.8469, 0.25], ["Si", "4g", 0.1989, 0.3351, 0.4628], ["Si", "4g", 0.3182, 0.1515, 0.0448], ["O", "4g", 0.0854, 0.2472, 0.0924], ["O", "4g", 0.1929, 0.4942, 0.9018], ["O", "4g", 0.2606, 0.1558, 0.8621], ["O", "4g", 0.3004, 0.307, 0.6439], ["O", "4g", 0.3168, 0.0151, 0.6243], ["O", "4g", 0.3994, 0.2336, 0.3872]], "relaxed_in": "r²SCAN", "starting_structure": "a measured one from the Crystallography Open Database"}, "ground_state": {"method": "r²SCAN", "program": "dft", "energy_above_hull_meV_per_atom": 13, "magnetic_order": "none"}, "notes_on_the_results": {"notes": ["Every transition is moved up by 1.09 eV, which makes the least direct gap 7.02 eV, as in HSE06. That is also its band gap, to within 0.02 eV.", "The transition across r²SCAN's least direct gap, at Γ, is allowed: its Kane energy 2|p|²/m is 1.01 eV, as a mean over polarisations.", "Some polarisation reaches 1 per μm at 7.05 eV, and at 7.67 eV all of them do, a spread of 0.62 eV. The first polarisation lies nearly perpendicular to the bc plane and the last along b, 90° apart.", "Up to 14 eV, the mean ε₂, smoothed, has a peak of 3.1 at 12.9 eV."]}, "run_times": {"this_property": ["HSE06 single point with band energies (40 atoms, 16 k-points, bands at 5 k-points): 48 s on 16 vCPUs (AMD EPYC).", "r²SCAN single point with independent-particle optics, 2 runs (40 atoms, 54 k-points): 21 s (1 k-point for the optics, 71 empty bands) and 7.0 min (104 empty bands) on 16 vCPUs (AMD EPYC).", "Together these used 2.2 vCPU-hours."]}}